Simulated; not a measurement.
{"formula": "Hf2Ni3AgAl2", "space_group": "P3m1", "property": "orbital make-up of the electronic states", "method": {"name": "r²SCAN, with Löwdin's projections of the states", "program": "our DFT code", "known_error": "In our tests on 61 crystals, our DFT code and VASP agreed within 0.05 eV on a centre and 1 point on a share nine times in ten, but another choice of orbitals often changes a share by 10 to 60% of itself, and typically moves a centre by 0.1 eV, or by 0.3 for an early metal's d and 0.7 for a metal's p."}, "notes": ["Our DFT code projects the states on free atoms' orbitals, made orthogonal by Löwdin's method, and our own script averages over energy, so counts and shares are approximate.", "A shell's centre is the mean energy of the middle 80% of its filled states, over all its element's atoms, and its marks are the means around their 10% and 90% points. Its count includes its share of the bonds, so a formally empty shell has one too.", "Energies are from the Fermi level, and states are counted down to −12 eV, or −17 for Hf 5d and Al 3p. A shell may have gaps between its marks, so its centre is a mean and needn't be a level. Weight in a distant band can pull a mark far out, and the centre too.", "Densities of states are of both spins, and are converged to about 5%, except beside narrow peaks and in dips. Those at the Fermi level are averaged over about 0.1 eV, so beside a steep edge they take in its tail.", "The rest of the states lies in shells that aren't named, such as most elements' outer s, or in no orbital, as between the atoms. Most metals' empty p shells aren't projected on, so their neighbours' counts and shares take in part of that weight.", "These states are calculated without spin–orbit coupling, which would split Hf 5d."], "structure": {"cell": {"a": 4.141, "c": 8.185}, "sites": [["Hf", "1a", 0, 0, 0], ["Hf", "1b", "1/3", "2/3", 0.4666], ["Ni", "1a", 0, 0, 0.313], ["Ni", "1a", 0, 0, 0.6403], ["Ni", "1b", "1/3", "2/3", 0.1473], ["Ag", "1b", "1/3", "2/3", 0.8166], ["Al", "1c", "2/3", "1/3", 0.2346], ["Al", "1c", "2/3", "1/3", 0.6871]], "relaxed_in": "r²SCAN", "starting_structure": "a calculated one from the Open Quantum Materials Database"}, "values": {"filled_shells": {"Hf 5d": {"electrons_per_atom": 3.1, "centre_eV": -2.58, "lower_mark_eV": -5.8, "upper_mark_eV": -0.5}, "Ni 3d": {"electrons_per_atom": 8.8, "centre_eV": -2.25, "lower_mark_eV": -3.5, "upper_mark_eV": -1.3}, "Ag 4d": {"electrons_per_atom": 9.6, "centre_eV": -5.99, "lower_mark_eV": -6.6, "upper_mark_eV": -4.4}, "Al 3p": {"electrons_per_atom": 2.6, "centre_eV": -3.13, "lower_mark_eV": -6.4, "upper_mark_eV": -0.5}}, "states_at_the_fermi_level_per_eV_per_atom": 0.26, "mean_states_per_eV_per_atom_in_ranges_from_the_fermi_level": {"−1.5 to 0 eV": 0.7, "−0.3 to 0 eV": 0.37, "0 to 0.3 eV": 0.35, "0 to 1.5 eV": 0.39}, "shares_at_the_fermi_level_percent": {"Hf 5d": 40, "Ni 3d": 28, "Al 3p": 18, "Ag 4d": 2, "the rest": 12}, "states_at_the_fermi_level_per_eV_per_atom_of_its_element": {"Hf 5d": 0.42, "Ni 3d": 0.19, "Ag 4d": 0.038, "Al 3p": 0.19}}, "ground_state": {"method": "r²SCAN", "program": "our DFT code", "energy_above_hull_meV_per_atom": 81, "magnetic_order": "none"}, "notes_on_the_results": {"notes": ["Within 1.5 eV of the Fermi level the density of states, per eV and atom and averaged over about 0.1 eV, is highest (1.86) at the lower end of that range. Within 1.5 eV of the Fermi level it is lowest (0.21) at +1.30 eV."]}, "run_times": {"this_property": ["Our DFT code, r²SCAN single point with density of states (8 atoms, 500 k-points, 2,592-point k-mesh for the density of states): 29 s on 16 vCPUs (AMD EPYC)."]}}